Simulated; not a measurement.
{"material": "amorphous SiO₂/largely crystalline HfO₂ with an oxide layer of 75% Ga and 25% Sn", "family": "dipole layers between amorphous silica and largely crystalline hafnia", "design": {"dopant": "Ga", "codopant": "Sn", "share": 25}, "added_cations_1e14_per_cm2": {"Ga": 5.44, "Sn": 1.81}, "method": "Learned potentials made this structure. NEP89 quenched the two films, and PET-MAD relaxed them, and then, with every mass set to 25 u, melted the middle of the stack at 5000 K, held it at 3200 K for 4.5 ps, cooled it to 1400 K in 9 ps and then to 100 K, and relaxed it. r²SCAN at 500 eV (PAW, Γ point, dipole correction) then relaxed it for up to 12 steps, towards 0.12 eV/Å. Atoms tagged 0 stayed where the potentials put them, and those tagged 2 moved as one body. The undoped stacks' and crystalline oxides' values were calculated beforehand in the DFT code, with the same PAW files. A threshold shift is the vacuum step of a blank, which is the same stack with a layer of HfO₂, less this stack's.", "check_against_measurements": "This method missed its check: for six elements, differences between mean shifts were 0.32 V off, where 0.25 was allowed and predicting no change gives 0.44. That supports a large change's direction, and not its size. The other quantities are unchecked. No measured shift was compared for Ga. No measured shift was compared for Sn.", "limits": "There is no silicon channel, gate metal or fixed charge, and the layer was put at the interface by hand. The potentials have no explicit long-range electrostatics. PET-MAD's energies favour large dipoles more than r²SCAN's do, so it probably exaggerates differences between layers. The slab's free faces can set its gap. The melt's height is fixed by an assumed volume for each oxide, which the added thickness mostly repeats.", "note": "This is one small glass. Its step scatters from glass to glass by 0.6 to 1.2 V, depending on the layer, so only the mean of many is a prediction. A state's shares are as the DFT code divides it among the atoms, and another division would give other shares.", "zero_of_the_shifts": "The blank only adds HfO₂ to HfO₂, which should shift nothing, yet its vacuum step lies 0.26 ± 0.05 V from that of the stack with no layer, for an unknown cause. So the zero of these shifts is unsure by about that much, and those from the blank were mostly more negative than the measured ones.", "threshold_shift_of_all_cells_V": {"mean": 0.078, "standard_error": 0.067, "cells": 119, "mean_from_the_stack_with_no_layer": 0.344}, "r2SCAN": {"vacuum_step_hafnia_less_silica_eV": -2.113, "slab_gap_eV": 2.936, "highest_filled_state_shares": {"Si": 0.01, "O": 0.95, "Hf": 0.01, "Ga": 0.04, "Sn": 0.0}, "lowest_empty_state_shares": {"Si": 0.0, "O": 0.55, "Hf": 0.09, "Ga": 0.07, "Sn": 0.28}, "threshold_shift_V": 0.181, "largest_force_left_eV_per_angstrom": 0.072, "dopants": {"Ga": {"effective_coordination_number": 3.82, "oxygen_bond_angstrom": 1.863, "share_of_its_oxygens_on_Si": 0.19, "share_of_its_oxygens_on_Hf": 0.5}, "Sn": {"effective_coordination_number": 5.34, "oxygen_bond_angstrom": 2.064, "share_of_its_oxygens_on_Si": 0.1, "share_of_its_oxygens_on_Hf": 0.7}}, "Si_O_Si_bridges": 44, "oxygens_on_one_Si": 8, "O_O_bonds": 0}, "structure_from_the_learned_potentials": {"cell_angstrom": [10.5, 10.5, 29.0], "elements": "Si O O O O Si Si O O O Si O Si O O Si Si O Si Si O O O O O O O Si O O Si O O O O O O O Si O Si Si O O Si O Si O O O O Si O O O O Si O O O Si O O Si O O Si O O Si Si Si O Hf Hf O O O O O O O O Hf O Hf O O O O O Hf O Hf O Hf O O O O O Hf Hf O O Hf Hf O O O O O Hf Hf O O O O Hf Hf O O O O Hf Hf O O O O Hf Hf O O Hf Hf O Hf Hf O O O Hf O O O O O O Ga Sn Ga O O O Ga Ga O O Ga O Ga O O Sn", "tags": "000001011011011100101010101100101100001101100101011011011110000110100100221222121111112221212121122121112212111222111122122112111222222112212211111111111111111111111", "positions_angstrom": [[2.89, 8.423, 5.944], [7.888, 6.806, 6.292], [8.286, 2.009, 7.271], [9.665, 8.575, 5.796], [4.387, 8.602, 5.369], [3.471, 0.843, 16.147], [6.776, 9.222, 8.826], [4.177, 3.269, 10.008], [10.453, 4.665, 12.551], [8.072, 8.752, 7.962], [9.439, 10.195, 12.461], [0.17, 5.862, 10.306], [1.938, 3.24, 7.011], [7.307, 10.499, 9.637], [7.98, 6.469, 13.882], [9.066, 5.686, 10.106], [1.843, 8.073, 8.485], [3.144, 2.26, 6.532], [8.0, 7.404, 12.56], [1.388, 6.0, 6.486], [6.303, 2.058, 10.717], [4.971, 0.527, 5.779], [2.027, 9.055, 12.725], [1.742, 9.541, 5.587], [8.436, 3.102, 13.191], [8.966, 5.626, 8.48], [8.318, 6.781, 11.067], [9.34, 3.589, 11.971], [0.643, 9.047, 7.944], [0.4, 2.81, 6.707], [0.327, 1.264, 10.336], [2.182, 4.626, 6.248], [4.074, 7.889, 11.539], [4.754, 1.812, 16.139], [7.006, 9.18, 5.534], [5.868, 2.868, 6.223], [1.496, 6.551, 8.017], [10.315, 5.756, 6.188], [2.46, 7.972, 11.609], [6.13, 8.181, 9.886], [8.16, 8.385, 6.367], [6.813, 0.576, 11.08], [8.026, 0.474, 12.128], [10.125, 0.452, 6.316], [8.85, 5.644, 6.857], [1.939, 1.615, 10.342], [0.329, 9.528, 6.406], [1.998, 8.257, 10.071], [4.987, 1.571, 8.283], [10.143, 2.414, 11.222], [1.888, 6.546, 12.146], [9.874, 1.693, 7.288], [10.407, 10.406, 11.138], [5.53, 10.16, 11.524], [2.157, 7.042, 5.509], [6.453, 7.946, 12.515], [5.512, 8.54, 11.347], [2.094, 4.168, 11.128], [9.071, 8.624, 12.685], [5.635, 9.435, 7.699], [4.702, 1.822, 6.69], [6.578, 3.609, 8.585], [3.113, 8.473, 7.561], [1.049, 5.312, 11.547], [10.114, 0.225, 13.848], [1.97, 3.516, 8.596], [2.569, 3.1, 10.034], [10.328, 1.296, 8.773], [8.047, 4.34, 6.393], [5.536, 2.638, 9.411], [7.188, 3.207, 7.115], [5.518, 9.542, 6.085], [3.503, 2.094, 21.804], [0.003, 0.623, 23.197], [1.713, 7.355, 17.732], [6.999, 2.093, 21.808], [5.248, 4.581, 23.573], [5.254, 7.022, 23.624], [5.213, 8.708, 19.93], [5.255, 9.83, 23.57], [8.731, 0.767, 19.631], [7.054, 8.62, 18.165], [8.774, 8.766, 19.992], [3.465, 9.907, 19.503], [7.15, 6.088, 17.751], [0.007, 4.816, 19.479], [10.5, 4.621, 21.616], [10.497, 7.345, 21.811], [0.008, 9.872, 21.612], [1.757, 0.761, 19.697], [1.756, 9.828, 23.568], [5.332, 7.392, 18.235], [3.5, 4.622, 21.618], [3.552, 4.774, 19.401], [0.001, 2.096, 21.81], [7.033, 4.768, 19.469], [1.78, 8.752, 19.97], [3.501, 7.342, 21.814], [8.749, 4.581, 23.572], [6.989, 0.783, 17.717], [7.005, 7.341, 21.805], [1.706, 2.102, 18.223], [0.009, 0.012, 15.794], [1.766, 5.972, 19.245], [1.755, 1.769, 23.62], [3.504, 0.623, 23.195], [5.258, 2.132, 18.121], [8.747, 7.025, 23.631], [8.753, 1.635, 15.984], [10.236, 6.079, 17.591], [8.781, 3.462, 19.884], [3.507, 9.867, 21.613], [7.001, 5.875, 23.2], [8.749, 3.211, 22.099], [5.241, 3.476, 19.895], [8.527, 4.618, 15.859], [8.533, 4.292, 10.745], [0.024, 3.403, 17.957], [7.0, 0.625, 23.199], [8.751, 8.461, 22.096], [5.247, 0.728, 19.605], [1.749, 4.577, 23.572], [8.755, 9.834, 23.564], [5.332, 5.975, 19.686], [8.736, 2.142, 18.158], [1.75, 8.458, 22.096], [0.042, 8.466, 18.194], [0.008, 0.803, 17.827], [3.438, 3.247, 18.058], [5.249, 1.774, 23.626], [5.25, 3.213, 22.098], [5.254, 8.459, 22.097], [1.745, 7.02, 23.626], [7.002, 9.871, 21.615], [10.496, 5.873, 23.202], [6.995, 10.103, 19.527], [1.714, 3.502, 19.933], [1.752, 3.211, 22.096], [3.498, 5.873, 23.204], [8.786, 5.987, 19.74], [8.749, 1.774, 23.626], [7.002, 4.619, 21.617], [0.037, 10.011, 19.536], [1.847, 6.015, 16.106], [3.458, 0.614, 17.818], [1.224, 8.872, 15.86], [5.847, 7.473, 16.139], [3.487, 8.444, 17.983], [1.908, 1.334, 16.089], [9.094, 3.118, 14.856], [6.949, 5.794, 15.511], [3.755, 5.94, 15.715], [6.985, 3.297, 18.026], [0.35, 3.533, 15.16], [8.944, 9.448, 16.318], [0.17, 4.962, 16.165], [7.514, 0.063, 16.035], [3.758, 7.536, 14.647], [3.914, 5.956, 17.628], [5.189, 8.77, 14.997], [5.191, 4.946, 15.192], [2.385, 8.769, 14.464], [6.427, 10.018, 14.754], [3.673, 10.034, 15.192], [8.743, 7.456, 18.312]]}, "structure_after_r2SCAN": {"cell_angstrom": [10.5, 10.5, 29.0], "elements": "Si O O O O Si Si O O O Si O Si O O Si Si O Si Si O O O O O O O Si O O Si O O O O O O O Si O Si Si O O Si O Si O O O O Si O O O O Si O O O Si O O Si O O Si O O Si Si Si O Hf Hf O O O O O O O O Hf O Hf O O O O O Hf O Hf O Hf O O O O O Hf Hf O O Hf Hf O O O O O Hf Hf O O O O Hf Hf O O O O Hf Hf O O O O Hf Hf O O Hf Hf O Hf Hf O O O Hf O O O O O O Ga Sn Ga O O O Ga Ga O O Ga O Ga O O Sn", "tags": "000001011011011100101010101100101100001101100101011011011110000110100100221222121111112221212121122121112212111222111122122112111222222112212211111111111111111111111", "positions_angstrom": [[2.89, 8.423, 5.944], [7.888, 6.806, 6.292], [8.286, 2.009, 7.271], [9.665, 8.575, 5.796], [4.387, 8.602, 5.369], [3.976, 0.771, 15.814], [6.776, 9.222, 8.826], [4.208, 3.31, 9.991], [10.488, 4.684, 12.52], [8.072, 8.752, 7.962], [9.54, 10.219, 12.349], [0.201, 5.877, 10.294], [1.938, 3.24, 7.011], [7.288, 10.516, 9.613], [8.247, 6.45, 13.717], [9.102, 5.702, 10.076], [1.843, 8.073, 8.485], [3.144, 2.26, 6.532], [8.124, 7.426, 12.46], [1.388, 6.0, 6.486], [6.293, 2.05, 10.725], [4.971, 0.527, 5.779], [2.191, 9.075, 12.678], [1.742, 9.541, 5.587], [8.552, 3.051, 13.15], [8.966, 5.626, 8.48], [8.337, 6.84, 10.956], [9.398, 3.594, 11.913], [0.643, 9.047, 7.944], [0.4, 2.81, 6.707], [0.404, 1.281, 10.288], [2.182, 4.626, 6.248], [4.149, 7.843, 11.485], [5.249, 1.75, 15.824], [7.006, 9.18, 5.534], [5.868, 2.868, 6.223], [1.496, 6.551, 8.017], [10.315, 5.756, 6.188], [2.533, 7.967, 11.567], [6.193, 8.166, 9.9], [8.16, 8.385, 6.367], [6.858, 0.586, 11.069], [8.134, 0.511, 12.038], [10.125, 0.452, 6.316], [8.85, 5.644, 6.857], [2.014, 1.618, 10.315], [0.329, 9.528, 6.406], [2.034, 8.262, 10.06], [4.987, 1.571, 8.283], [10.224, 2.444, 11.161], [1.931, 6.563, 12.126], [9.874, 1.693, 7.288], [10.507, 10.402, 11.042], [5.619, 10.129, 11.576], [2.157, 7.042, 5.509], [6.522, 7.925, 12.555], [5.574, 8.519, 11.344], [2.135, 4.185, 11.115], [9.16, 8.657, 12.561], [5.635, 9.435, 7.699], [4.702, 1.822, 6.69], [6.578, 3.609, 8.585], [3.113, 8.473, 7.561], [1.093, 5.327, 11.523], [10.298, 0.235, 13.687], [1.97, 3.516, 8.596], [2.608, 3.118, 10.017], [10.328, 1.296, 8.773], [8.047, 4.34, 6.393], [5.547, 2.637, 9.405], [7.188, 3.207, 7.115], [5.518, 9.542, 6.085], [3.989, 2.036, 21.481], [0.488, 0.566, 22.874], [2.198, 7.277, 17.407], [7.484, 2.035, 21.485], [5.734, 4.523, 23.25], [5.739, 6.964, 23.301], [5.697, 8.645, 19.609], [5.74, 9.772, 23.247], [9.212, 0.684, 19.337], [7.521, 8.529, 17.856], [9.242, 8.697, 19.674], [3.949, 9.855, 19.18], [7.604, 6.005, 17.451], [0.487, 4.762, 19.16], [10.985, 4.563, 21.293], [10.983, 7.287, 21.488], [0.494, 9.814, 21.289], [2.257, 0.704, 19.376], [2.241, 9.77, 23.244], [5.778, 7.331, 17.92], [3.986, 4.564, 21.295], [4.014, 4.705, 19.085], [0.486, 2.038, 21.487], [7.5, 4.7, 19.156], [2.274, 8.698, 19.669], [3.987, 7.284, 21.491], [9.234, 4.523, 23.249], [7.446, 0.701, 17.448], [7.491, 7.283, 21.482], [2.194, 2.042, 17.901], [0.47, -0.053, 15.548], [2.23, 5.905, 18.947], [2.241, 1.711, 23.297], [3.989, 0.565, 22.872], [5.736, 2.056, 17.806], [9.233, 6.967, 23.308], [9.213, 1.551, 15.793], [10.717, 6.02, 17.268], [9.252, 3.403, 19.586], [3.993, 9.809, 21.29], [7.487, 5.817, 22.878], [9.235, 3.153, 21.776], [5.719, 3.41, 19.572], [9.028, 4.581, 15.596], [8.556, 4.324, 10.74], [0.496, 3.318, 17.68], [7.486, 0.568, 22.876], [9.236, 8.403, 21.773], [5.712, 0.667, 19.31], [2.234, 4.519, 23.249], [9.241, 9.776, 23.241], [5.798, 5.908, 19.36], [9.22, 2.073, 17.9], [2.236, 8.4, 21.773], [0.538, 8.356, 17.959], [0.505, 0.728, 17.539], [3.917, 3.191, 17.738], [5.734, 1.716, 23.303], [5.736, 3.155, 21.776], [5.74, 8.401, 21.774], [2.23, 6.962, 23.303], [7.487, 9.813, 21.292], [10.982, 5.815, 22.879], [7.461, 10.021, 19.216], [2.204, 3.436, 19.613], [2.237, 3.153, 21.773], [3.984, 5.815, 22.88], [9.26, 5.928, 19.406], [9.235, 1.716, 23.303], [7.488, 4.561, 21.294], [0.532, 9.939, 19.23], [2.282, 5.922, 15.773], [3.958, 0.555, 17.49], [1.7, 8.817, 15.695], [6.284, 7.37, 15.84], [3.958, 8.391, 17.677], [2.401, 1.24, 15.762], [9.514, 3.012, 14.658], [7.361, 5.647, 15.319], [4.187, 5.84, 15.408], [7.47, 3.227, 17.718], [0.782, 3.41, 14.891], [9.439, 9.35, 16.125], [0.601, 4.914, 15.809], [7.998, -0.043, 15.798], [4.184, 7.438, 14.374], [4.319, 5.91, 17.326], [5.723, 8.614, 14.586], [5.618, 4.809, 14.966], [2.866, 8.72, 14.307], [6.937, 9.916, 14.516], [4.199, 9.953, 14.877], [9.227, 7.403, 17.983]]}, "run_times": ["melt and quench of 2 cells with the learned potential PET-MAD, 64 runs (165 atoms): 4,170 to 7,216 s each on 4 vCPUs (AMD EPYC).", "r²SCAN relaxation, 128 runs (165 atoms): 129 to 1,462 s each on 16 vCPUs (AMD EPYC, Intel Xeon).", "HSE06 single point, 4 runs (165 atoms): 573 to 1,313 s each on 16 vCPUs (AMD EPYC, Intel Xeon)."]}